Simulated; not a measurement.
{"formula": "Zr4FeAu", "space_group": "P4/mcc", "property": "magnetic ground state among collinear orders", "method": {"name": "r²SCAN", "program": "dft", "known_error": "On metals of V to Ni other than oxides and halides in our tests, it told rightly whether a magnet has a net moment or is an antiferromagnet in 82 of 96, made strong magnets' net moments 14% too large on average, and gave moments to 13 of 22 that have no magnetic order. Its competing phases and elements may have used any of our builds. Put on one zero, their energies agreed within 0.13 meV per atom in nine of ten, but about one magnetic run in fifty ended in another state."}, "notes": ["The moments are spins alone, and a site's is that within a sphere whose radius is about 0.4 of its atom's shortest bond.", "The values with spin–orbit coupling rest on a further run, with no atom moved and the spins started along c. All the others leave it out.", "r²SCAN puts the magnetic metals Cr, Fe and Co too low in energy beside many of their compounds, so one that has been made can seem unstable, most of all where that element is among its competing phases.", "Plain r²SCAN's moments in the antiferromagnetic metals that we tested were about right where the measured ones are large, but 1 to 2 μB too high where those are about 2 μB or less. Plain r²SCAN also gives moments, small or large, to many metals that have no magnetic order."], "caution": "Some of these results are doubtful; see the notes after them.", "values": {"magnetic_order": "antiferromagnetic", "kind_of_order_is_decided_in_this_method": true, "net_moment_μB_per_formula_unit": 0.0, "site_moments_μB": {"Fe": [1.28, -1.28]}, "with_spin_orbit": {"sizes_of_spin_moments_μB": {"Fe": 1.27}}, "without_it_on_the_same_k_points": {"sizes_of_spin_moments_μB": {"Fe": 1.28}}, "list_of_orders": [{"order": "the ground state's order (spins opposed in all of the Fe–Fe pairs at 2.85 Å and all at 6.52 Å)", "energy_meV_per_magnetic_atom": -30}, {"order": "spins opposed in all of the Fe–Fe pairs at 2.85 Å and half at 6.52 Å", "energy_meV_per_magnetic_atom": -11.8}, {"order": "spins opposed in none of the Fe–Fe pairs at 2.85 Å and all at 6.52 Å", "energy_meV_per_magnetic_atom": -7.9}, {"order": "spins opposed in all of the Fe–Fe pairs at 2.85 Å and none at 6.52 Å (0.9 μB on Fe)", "energy_meV_per_magnetic_atom": -4.3}, {"order": "parallel spins", "energy_meV_per_magnetic_atom": 0}]}, "structure": {"cell": {"a": 6.512, "c": 5.717}, "sites": [["Zr", "8m", 0.1526, 0.3148, 0], ["Fe", "2a", 0, 0, 0.25], ["Au", "2c", 0.5, 0.5, 0.25]], "relaxed_in": "r²SCAN", "starting_structure": "a calculated one from the Alexandria database"}, "ground_state": {"method": "r²SCAN", "program": "dft", "energy_above_hull_meV_per_atom": 94}, "notes_on_the_results": {"notes": ["By their coarse meshes of k-points, the list's energies can be several meV off.", "Spins are opposed in all of the Fe–Fe pairs at 2.86 Å. The spins form alternating (112) layers, 2.4 Å apart.", "This is the lowest state found from 15 collinear starts. The list's distances and energies, per Fe, are from rougher runs with fewer k-points, on the structure relaxed from parallel spins. With the two compared states relaxed and with the full k-points, this state lies 30 meV per Fe below parallel spins. The list leaves out further states, from −3.6 up."]}}